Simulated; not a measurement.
{"formula": "Sr2AlSn3", "space_group": "Cm", "property": "relaxed structure and formation energy", "method": {"name": "r²SCAN", "program": "dft", "known_error": "On alloys and other crystals with few anions or none in our tests, it missed measured formation enthalpies by 0.05 eV per atom and volumes by 1.5% on average. Its competing phases and elements may have used any of our builds. Put on one zero, their energies agreed within 0.13 meV per atom in nine of ten, but about one magnetic run in fifty ended in another state."}, "notes": ["DFT took every step of the relaxation. No distortion of lower symmetry was looked for, except any that an order of spins or orbitals brings, so the crystal may be unstable against one.", "The values with spin–orbit coupling rest on a further run, with no atom moved. All the others leave it out.", "The hull is built from a list of measured and predicted phases of these elements, in the same method. Most of those were relaxed by a learned potential and then loosely by DFT, which in a few left the potential's cell as it was.", "The states at the Fermi level are averaged over about 0.1 eV.", "A label such as Sr1 counts that element's sites, in the structure's order.", "The formation energy is relative to fcc Sr (ferromagnetic in r²SCAN, unlike the real metal; the moments lower that metal by about 8 meV per Sr atom), fcc Al and grey Sn.", "Our list of phases has no other structure of this formula, so none was compared.", "r²SCAN puts grey tin, the reference for Sn, about 0.1 eV per atom too far below white tin, the metal (against the real difference in Mehl et al., arXiv:2010.07168). So a metal's formation energy can be about 0.1 eV too high for each Sn atom, as our fit to measured intermetallics also finds, with a wide scatter. That changes its energy above the hull only where elemental Sn is a competing phase."], "caution": "Some of these results are doubtful; see the notes after them.", "values": {"formation_energy_eV_per_atom": -0.474, "energy_above_hull_meV_per_atom": 93, "cohesive_energy_eV_per_atom": 3.3, "band_gap_eV": 0.0, "states_at_fermi_level_per_eV_per_atom": 0.43, "unenhanced_sommerfeld_coefficient_mJ_per_K2_per_mol_of_atoms": 1.02, "density_g_per_cm3": 5.23, "volume_Å3_per_atom": 29.53, "magnetic_order": "none", "formation_energy_with_spin_orbit_eV_per_atom": -0.474, "band_gap_with_spin_orbit_eV": 0.0, "states_at_fermi_level_with_spin_orbit_per_eV_per_atom": 0.44, "dimensions_of_bonding": 3, "is_polar": true, "nearest_neighbours_Å": {"Al–Sn": 2.8, "Sr–Sn": 3.41}, "neighbours": {"Sr1": "8 Sn at 3.41 to 3.82 Å, 2 Al at 3.59 Å and 1 Sr at 3.99 Å [1 more Sn at 4.21 Å]", "Sr2": "7 Sn at 3.43 to 3.53 Å, 3 Al (2 at 3.51 and 1 at 3.75 Å) and 1 Sr at 3.99 Å [1 more Sn at 4.09 Å]", "Al": "4 Sn (2 at 2.80, 1 at 2.91 and 1 at 2.99 Å) and 5 Sr (2 at 3.51, 2 at 3.59 and 1 at 3.75 Å)", "Sn1": "1 Al at 2.91 Å, 3 Sn (2 at 3.01 and 1 at 3.49 Å) and 5 Sr (4 at 3.49 and 1 at 3.53 Å) [1 more Sr at 4.21 Å]", "Sn2": "1 Al at 2.99 Å, 3 Sn (2 at 3.01 and 1 at 3.11 Å) and 5 Sr (2 at 3.43, 2 at 3.45 and 1 at 3.82 Å) [1 more Sr at 4.34 Å]", "Sn3": "2 Al at 2.80 Å (112° apart), 2 Sn at 3.11 and 3.49 Å and 5 Sr (1 at 3.41, 2 at 3.52 and 2 at 3.59 Å) [1 more Sr at 4.09 Å]"}, "lowest_mixture_of_other_formulas": [{"formula": "SrSn2", "space_group": "P6_3mc", "share_of_atoms": 0.5, "formation_energy_eV_per_atom": -0.604, "structure_is_by_analogy": true}, {"formula": "SrSn", "space_group": "Cmcm", "share_of_atoms": 0.333, "formation_energy_eV_per_atom": -0.795, "structure_is_from": "the Materials Project"}, {"formula": "Al", "share_of_atoms": 0.167}], "energy_above_that_mixture_meV_per_atom": 93, "lower_form_from_a_second_start": {"space_group": "Cm", "cell": {"a": 12.747, "b": 4.529, "c": 9.086, "beta": 135.95}, "sites": [["Sr", "2a", 0, 0, 0], ["Sr", "2a", 0.1076, 0, 0.6711], ["Al", "2a", 0.3675, 0, 0.2964], ["Sn", "2a", 0.344, 0, 0.5897], ["Sn", "2a", 0.6278, 0, 0.3852], ["Sn", "2a", 0.7593, 0, 0.0609]]}}, "structure": {"cell": {"a": 12.228, "b": 4.647, "c": 7.895, "beta": 127.83}, "sites": [["Sr", "2a", 0, 0, 0], ["Sr", "2a", 0.1261, 0, 0.6387], ["Al", "2a", 0.4036, 0, 0.2351], ["Sn", "2a", 0.3974, 0, 0.5977], ["Sn", "2a", 0.6987, 0, 0.4009], ["Sn", "2a", 0.7437, 0, 0.0532]], "relaxed_in": "r²SCAN", "before_relaxation": {"source": "a calculated one from the Alexandria database", "space_group": "Cm", "cell": {"a": 12.292, "b": 4.737, "c": 7.819, "beta": 128.42}, "sites": [["Sr", "2a", 0, 0, 0], ["Sr", "2a", 0.1291, 0, 0.6363], ["Al", "2a", 0.4043, 0, 0.2267], ["Sn", "2a", 0.4057, 0, 0.6005], ["Sn", "2a", 0.7032, 0, 0.406], ["Sn", "2a", 0.7401, 0, 0.0488]]}}, "notes_on_the_results": {"notes": ["Started from a learned potential's guess instead, DFT relaxes the crystal into another form, with space group Cm and 30.40 Å³ per atom, which is 27 meV per atom lower, and which the energy above the hull doesn't count.", "Neighbours in that form: Sr1 has 1 Al at 3.33 Å, 9 Sn at 3.44 to 3.95 Å and 3 Sr (1 at 4.09 and 2 at 4.19 Å). Sr2 has 2 Al at 3.33 Å, 8 Sn at 3.40 to 3.88 Å and 3 Sr (1 at 4.09 and 2 at 4.19 Å) [1 more Al at 4.02 Å]. Al has 4 Sn (2 at 2.71, 1 at 2.79 and 1 at 2.89 Å) and 3 Sr at 3.33 Å. Sn1 has 1 Al at 2.89 Å, 2 Sn at 2.97 Å and 6 Sr at 3.51 to 3.76 Å [1 more Sn at 3.71 Å]. Sn2 has 1 Al at 2.79 Å, 2 Sn at 2.97 Å and 5 Sr (2 at 3.44, 2 at 3.59 and 1 at 3.95 Å) [1 more Sr at 4.62 Å]. Sn3 has 2 Al at 2.71 Å (113° apart), 5 Sr (2 at 3.40, 1 at 3.49 and 2 at 3.71 Å) and 1 Sn at 3.71 Å [1 more Sr at 3.88 Å].", "The other values and the later notes are of the crystal, and not of that form.", "No lower state came from starting with parallel or opposed spins."]}, "run_times": {"relaxation_and_ground_state": ["The learned potential PET-MAD, first guess at the structure, which DFT may not use (6 atoms): 9 s on 4 vCPUs (AMD EPYC).", "r²SCAN single point, 11 runs (6 atoms): from 11 s (192 k-points, light settings) to 31 s (480 k-points) on 4 vCPUs, summing to 3.6 min.", "r²SCAN single point, 4 runs (12 atoms, 96 k-points, spin-polarised, light settings): 8 to 14 s each on 16 vCPUs (AMD EPYC), summing to 46 s.", "r²SCAN relaxation, 3 runs (6 atoms): from 14 s (225 k-points, 7 steps) to 15 s (240 k-points, 8 steps) on 16 vCPUs (AMD EPYC), summing to 43 s.", "r²SCAN relaxation (6 atoms, 96 k-points, 9 steps): 28 s on 4 vCPUs (AMD EPYC).", "r²SCAN single point with band energies (6 atoms, 288 k-points, bands at 339 k-points): 16 s on 16 vCPUs (AMD EPYC).", "r²SCAN single point with density of states (6 atoms, 108 k-points, 864-point k-mesh for the density of states): 9 s on 16 vCPUs (AMD EPYC).", "r²SCAN+SOC single point with density of states (6 atoms, 108 k-points, 864-point k-mesh for the density of states): 32 s on 16 vCPUs (AMD EPYC).", "Together these used 56 vCPU-minutes."]}}